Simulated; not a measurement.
{"formula": "Ni2Mn3Fe(PO4)6", "space_group": "P1", "property": "electric field gradients and quadrupole couplings", "method": {"name": "r²SCAN+U (U = 2.4 eV on Ni, 1.7 eV on Mn and 2.5 eV on Fe)", "program": "our DFT code", "known_error": "In our tests on 74 crystals, none a known magnet or with a U, 83 quadrupole couplings lay typically 10% from the measured ones, but small ones can be far off, and in four salts with nearly degenerate d orbitals Fe's Mössbauer splittings were mostly 1.6 to 3 times too large."}, "notes": ["The gradients are for atoms at rest. Vzz is the tensor's principal value of largest size. A coupling is the size of eQVzz/h, for the isotope's tabulated quadrupole moment Q (Stone, IAEA, INDC(NDS)-0833, 2021). A site's number counts its element's sites in the structure's order.", "The gradients are those of the magnetic state, whose order, uneven filling of the orbitals or slight distortion can give a site a gradient or an asymmetry that the structure's symmetry forbids. Where it makes a site's atoms differ, the largest is given. An NQR line leaves out the hyperfine field of that order, which would split it.", "The remaining notes are on the crystal's structure and ground state.", "In our tests on oxides, the gap in r²SCAN with a U missed measured ones by 0.5 eV on average, and was about as often too wide as too narrow.", "r²SCAN+U can choose the wrong magnetic order, or give one to a crystal that really has none.", "With a U, an order of the d orbitals can distort a crystal far more than it really does."], "caution": "Some of these results are doubtful; see the notes after them.", "values": {"sites": {"Ni1": {"Vzz_1e21_V_per_m2": -1.95, "asymmetry": 0.16, "isotope": "61Ni", "quadrupole_coupling_size_MHz": 7.65, "highest_NQR_line_MHz": 3.84}, "Ni2": {"Vzz_1e21_V_per_m2": 2.11, "asymmetry": 0.05, "isotope": "61Ni", "quadrupole_coupling_size_MHz": 8.28, "highest_NQR_line_MHz": 4.14}, "Mn1": {"Vzz_1e21_V_per_m2": -8.82, "asymmetry": 0.88, "Vzz_axis": "towards a neighbouring O", "isotope": "55Mn", "quadrupole_coupling_size_MHz": 70.4, "highest_NQR_line_MHz": 19.0}, "Mn2": {"Vzz_1e21_V_per_m2": -2.1, "asymmetry": 0.54, "Vzz_axis": "towards a neighbouring O", "isotope": "55Mn", "quadrupole_coupling_size_MHz": 16.8, "highest_NQR_line_MHz": 4.79}, "Mn3": {"Vzz_1e21_V_per_m2": 1.7, "asymmetry": 0.54, "Vzz_axis": "at 77° to its shortest bond (to O)", "isotope": "55Mn", "quadrupole_coupling_size_MHz": 13.6, "highest_NQR_line_MHz": 3.88}, "Fe": {"Vzz_1e21_V_per_m2": 1.91, "asymmetry": 0.72}, "P1": {"Vzz_1e21_V_per_m2": 1.53, "asymmetry": 0.93}, "P2": {"Vzz_1e21_V_per_m2": 1.82, "asymmetry": 0.69}, "P3": {"Vzz_1e21_V_per_m2": 2.17, "asymmetry": 0.52}, "P4": {"Vzz_1e21_V_per_m2": 2.16, "asymmetry": 0.71}, "P5": {"Vzz_1e21_V_per_m2": 1.8, "asymmetry": 0.47}, "P6": {"Vzz_1e21_V_per_m2": -2.85, "asymmetry": 0.87}, "O1": {"Vzz_1e21_V_per_m2": -10.5, "asymmetry": 0.96, "isotope": "17O", "quadrupole_coupling_size_MHz": 6.48, "highest_NQR_line_MHz": 1.73}, "O2": {"Vzz_1e21_V_per_m2": -11.0, "asymmetry": 0.86, "isotope": "17O", "quadrupole_coupling_size_MHz": 6.78, "highest_NQR_line_MHz": 1.84}, "O3": {"Vzz_1e21_V_per_m2": 9.95, "asymmetry": 0.12, "isotope": "17O", "quadrupole_coupling_size_MHz": 6.16, "highest_NQR_line_MHz": 1.84}, "O4": {"Vzz_1e21_V_per_m2": 11.5, "asymmetry": 0.18, "isotope": "17O", "quadrupole_coupling_size_MHz": 7.13, "highest_NQR_line_MHz": 2.12}, "O5": {"Vzz_1e21_V_per_m2": 10.2, "asymmetry": 0.73, "isotope": "17O", "quadrupole_coupling_size_MHz": 6.3, "highest_NQR_line_MHz": 1.74}, "O6": {"Vzz_1e21_V_per_m2": 10.3, "asymmetry": 0.59, "isotope": "17O", "quadrupole_coupling_size_MHz": 6.4, "highest_NQR_line_MHz": 1.81}, "O7": {"Vzz_1e21_V_per_m2": 10.0, "asymmetry": 0.13, "isotope": "17O", "quadrupole_coupling_size_MHz": 6.19, "highest_NQR_line_MHz": 1.85}, "O8": {"Vzz_1e21_V_per_m2": 10.7, "asymmetry": 0.18, "isotope": "17O", "quadrupole_coupling_size_MHz": 6.61, "highest_NQR_line_MHz": 1.97}, "O9": {"Vzz_1e21_V_per_m2": -11.0, "asymmetry": 0.85, "isotope": "17O", "quadrupole_coupling_size_MHz": 6.78, "highest_NQR_line_MHz": 1.84}, "O10": {"Vzz_1e21_V_per_m2": 10.0, "asymmetry": 0.78, "isotope": "17O", "quadrupole_coupling_size_MHz": 6.21, "highest_NQR_line_MHz": 1.7}, "O11": {"Vzz_1e21_V_per_m2": 12.4, "asymmetry": 0.23, "isotope": "17O", "quadrupole_coupling_size_MHz": 7.7, "highest_NQR_line_MHz": 2.29}, "O12": {"Vzz_1e21_V_per_m2": 10.1, "asymmetry": 0.13, "isotope": "17O", "quadrupole_coupling_size_MHz": 6.24, "highest_NQR_line_MHz": 1.87}, "O13": {"Vzz_1e21_V_per_m2": -11.1, "asymmetry": 0.81, "isotope": "17O", "quadrupole_coupling_size_MHz": 6.86, "highest_NQR_line_MHz": 1.87}, "O14": {"Vzz_1e21_V_per_m2": 10.1, "asymmetry": 0.71, "isotope": "17O", "quadrupole_coupling_size_MHz": 6.25, "highest_NQR_line_MHz": 1.73}, "O15": {"Vzz_1e21_V_per_m2": 12.6, "asymmetry": 0.22, "isotope": "17O", "quadrupole_coupling_size_MHz": 7.82, "highest_NQR_line_MHz": 2.32}, "O16": {"Vzz_1e21_V_per_m2": 12.7, "asymmetry": 0.19, "isotope": "17O", "quadrupole_coupling_size_MHz": 7.84, "highest_NQR_line_MHz": 2.33}, "O17": {"Vzz_1e21_V_per_m2": -10.9, "asymmetry": 0.81, "isotope": "17O", "quadrupole_coupling_size_MHz": 6.72, "highest_NQR_line_MHz": 1.83}, "O18": {"Vzz_1e21_V_per_m2": -11.1, "asymmetry": 0.82, "isotope": "17O", "quadrupole_coupling_size_MHz": 6.86, "highest_NQR_line_MHz": 1.87}, "O19": {"Vzz_1e21_V_per_m2": 12.4, "asymmetry": 0.24, "isotope": "17O", "quadrupole_coupling_size_MHz": 7.66, "highest_NQR_line_MHz": 2.27}, "O20": {"Vzz_1e21_V_per_m2": 12.5, "asymmetry": 0.23, "isotope": "17O", "quadrupole_coupling_size_MHz": 7.71, "highest_NQR_line_MHz": 2.29}, "O21": {"Vzz_1e21_V_per_m2": 9.99, "asymmetry": 0.95, "isotope": "17O", "quadrupole_coupling_size_MHz": 6.18, "highest_NQR_line_MHz": 1.65}, "O22": {"Vzz_1e21_V_per_m2": -10.9, "asymmetry": 0.79, "isotope": "17O", "quadrupole_coupling_size_MHz": 6.77, "highest_NQR_line_MHz": 1.85}, "O23": {"Vzz_1e21_V_per_m2": 9.38, "asymmetry": 0.18, "isotope": "17O", "quadrupole_coupling_size_MHz": 5.81, "highest_NQR_line_MHz": 1.73}, "O24": {"Vzz_1e21_V_per_m2": 12.7, "asymmetry": 0.22, "isotope": "17O", "quadrupole_coupling_size_MHz": 7.88, "highest_NQR_line_MHz": 2.34}}}, "structure": {"cell": {"a": 8.269, "b": 8.319, "c": 8.399, "alpha": 60.49, "beta": 61.16, "gamma": 61.3}, "sites": [["Ni", "1a", 0, 0, 0], ["Ni", "1a", 0.4984, 0.4989, 0.503], ["Mn", "1a", 0.1348, 0.1431, 0.1468], ["Mn", "1a", 0.6397, 0.643, 0.6435], ["Mn", "1a", 0.8559, 0.8581, 0.8618], ["Fe", "1a", 0.3561, 0.3556, 0.3601], ["P", "1a", 0.0389, 0.7522, 0.4666], ["P", "1a", 0.2482, 0.5439, 0.9581], ["P", "1a", 0.4592, 0.0366, 0.7506], ["P", "1a", 0.5429, 0.9537, 0.251], ["P", "1a", 0.748, 0.4614, 0.0411], ["P", "1a", 0.9473, 0.2515, 0.5517], ["O", "1a", 0.0467, 0.9184, 0.2667], ["O", "1a", 0.0833, 0.7454, 0.9382], ["O", "1a", 0.1104, 0.3106, 0.5176], ["O", "1a", 0.1917, 0.3785, 0.9924], ["O", "1a", 0.2387, 0.5938, 0.4517], ["O", "1a", 0.2603, 0.0422, 0.9061], ["O", "1a", 0.3072, 0.5132, 0.1169], ["O", "1a", 0.3804, 0.9842, 0.1944], ["O", "1a", 0.4094, 0.5669, 0.7561], ["O", "1a", 0.4519, 0.2381, 0.5911], ["O", "1a", 0.5093, 0.8834, 0.6693], ["O", "1a", 0.513, 0.1152, 0.3061], ["O", "1a", 0.5632, 0.7511, 0.4172], ["O", "1a", 0.5899, 0.4503, 0.2394], ["O", "1a", 0.6157, 0.989, 0.8294], ["O", "1a", 0.6735, 0.5089, 0.8834], ["O", "1a", 0.7449, 0.4149, 0.5764], ["O", "1a", 0.7457, 0.932, 0.0882], ["O", "1a", 0.8269, 0.6164, 0.9966], ["O", "1a", 0.8814, 0.6787, 0.5053], ["O", "1a", 0.9091, 0.2615, 0.0497], ["O", "1a", 0.9307, 0.0851, 0.7539], ["O", "1a", 0.9705, 0.1964, 0.3958], ["O", "1a", 0.9942, 0.8223, 0.6248]], "relaxed_in": "r²SCAN+U (U = 2.4 eV on Ni, 1.7 eV on Mn and 2.5 eV on Fe)", "starting_structure": "a calculated one from the Materials Project"}, "ground_state": {"method": "r²SCAN+U", "program": "our DFT code", "energy_above_hull_meV_per_atom": 31, "magnetic_order": "ferrimagnetic", "kind_of_order_is_decided_in_this_method": false}, "notes_on_the_results": {"notes": ["By Löwdin's projections, Mn1's d orbitals hold 4.92 electrons, and dxy + dx²−y² − (dxz + dyz)/2 − dz² is −0.45, with z along the axis of Vzz; Mn2's d orbitals hold 4.89 electrons, and dxy + dx²−y² − (dxz + dyz)/2 − dz² is −0.04, with z along the axis of Vzz; Mn3's d orbitals hold 4.89 electrons, and dxy + dx²−y² − (dxz + dyz)/2 − dz² is +0.03, with z along the axis of Vzz. These counts move charge from anions to cations, so they compare only between sites with like neighbours, and to about 0.03 electron. A positive imbalance makes Vzz more positive, but uneven p orbitals, which aren't counted, often outweigh it.", "The gradient at Ni1 and Ni2 is less sure than the known error says. In our repeats of gradients over 0.3 × 10²¹ V/m² that passed our other checks, our DFT code's and VASP's sizes differed by over a quarter at 17 of 48 sites of Ni and 12 of 44 of Ir, against 4% of all others.", "Where the asymmetry is near 1, Vzz's sign and axis say little.", "The remaining notes are on the crystal's structure and ground state.", "The crystal's relaxation began in space group R3 with 36 atoms in the primitive cell, and didn't keep that symmetry.", "The magnetic order is undecided, since the lowest states are too close to rank with confidence.", "The electrons with a U may settle in several states, and this is the lowest that a search found in this cell."]}, "run_times": {"this_property": ["Our DFT code, r²SCAN+U single point with electric field gradients (36 atoms, 120 k-points, spin-polarised): 3.3 min on 16 vCPUs (AMD EPYC).", "Our DFT code, r²SCAN+U single point (36 atoms, 120 k-points, spin-polarised): 4.5 min on 16 vCPUs (AMD EPYC).", "Together these used 2.1 vCPU-hours."]}}